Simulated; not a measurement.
{"formula": "Nb6RuIr", "space_group": "Pm-3", "property": "orbital make-up of the electronic states", "method": {"name": "r²SCAN, with Löwdin's projections of the states", "program": "our DFT code", "known_error": "In our tests on 61 crystals, our DFT code and VASP agreed within 0.05 eV on a centre and 1 point on a share nine times in ten, but another choice of orbitals often changes a share by 10 to 60% of itself, and typically moves a centre by 0.1 eV, or by 0.3 for an early metal's d and 0.7 for a metal's p."}, "notes": ["Our DFT code projects the states on free atoms' orbitals, made orthogonal by Löwdin's method, and our own script averages over energy, so counts and shares are approximate.", "A shell's centre is the mean energy of the middle 80% of its filled states, over all its element's atoms, and its marks are the means around their 10% and 90% points. Its count includes its share of the bonds, so a formally empty shell has one too.", "Energies are from the Fermi level, and states are counted down to −12 eV, or −17 for Nb 4d. A shell may have gaps between its marks, so its centre is a mean and needn't be a level. Weight in a distant band can pull a mark far out, and the centre too.", "Densities of states are of both spins, and are converged to about 5%, except beside narrow peaks and in dips. Those at the Fermi level are averaged over about 0.1 eV, so beside a steep edge they take in its tail.", "The rest of the states lies in shells that aren't named, such as most elements' outer s, or in no orbital, as between the atoms. Most metals' empty p shells aren't projected on, so their neighbours' counts and shares take in part of that weight.", "These states are calculated without spin–orbit coupling, which would split Ir 5d."], "structure": {"cell": {"a": 5.146}, "sites": [["Nb", "6f", 0.2493, 0, 0.5], ["Ru", "1a", 0, 0, 0], ["Ir", "1b", 0.5, 0.5, 0.5]], "relaxed_in": "r²SCAN", "starting_structure": "a calculated one from the Open Quantum Materials Database"}, "values": {"filled_shells": {"Nb 4d": {"electrons_per_atom": 4.2, "centre_eV": -2.25, "lower_mark_eV": -4.4, "upper_mark_eV": -0.6}, "Ru 4d": {"electrons_per_atom": 7.2, "centre_eV": -2.63, "lower_mark_eV": -4.0, "upper_mark_eV": -1.0}, "Ir 5d": {"electrons_per_atom": 7.7, "centre_eV": -3.49, "lower_mark_eV": -4.5, "upper_mark_eV": -1.6}}, "states_at_the_fermi_level_per_eV_per_atom": 0.53, "mean_states_per_eV_per_atom_in_ranges_from_the_fermi_level": {"−1.5 to 0 eV": 1.02, "−0.3 to 0 eV": 0.71, "0 to 0.3 eV": 0.49, "0 to 1.5 eV": 0.91}, "shares_at_the_fermi_level_percent": {"Nb 4d": 69, "Ru 4d": 9, "Ir 5d": 8, "the rest": 14}, "states_at_the_fermi_level_per_eV_per_atom_of_its_element": {"Nb 4d": 0.49, "Ru 4d": 0.39, "Ir 5d": 0.32}}, "ground_state": {"method": "r²SCAN", "program": "our DFT code", "energy_above_hull_meV_per_atom": 0, "magnetic_order": "none"}, "notes_on_the_results": {"notes": ["Within 1.5 eV of the Fermi level the density of states, per eV and atom and averaged over about 0.1 eV, is highest (1.52) at −1.15 eV. Within 1.5 eV of the Fermi level it is lowest (0.47) at +0.15 eV."]}, "run_times": {"this_property": ["Our DFT code, r²SCAN single point with density of states (8 atoms, 7×7×7 k-mesh, 13×13×13 k-mesh for the density of states): 27 s on 4 vCPUs (AMD EPYC)."]}}